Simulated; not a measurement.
{"formula": "Al2SiO4(OH)2", "space_group": "Pnma", "property": "the elastic constants, and the bulk, shear and Young's moduli, in a hybrid", "method": {"name": "small strains in a hybrid, starting from the crystal as relaxed in HSEsol", "program": "dft", "run_in": "HSEsol", "in_general": "The crystal is strained slightly along each independent direction, in the hybrid that relaxed it and its own magnetic order. Each cell's atoms are relaxed on a coarse k-mesh, and r²SCAN's change of stress on a fine one corrects for that, except in a magnetic or correlated insulator, or where a strain nearly closes r²SCAN's gap. The moduli are Hill's means at 0 K. The DFT code relaxes the crystal and each strained cell's atoms, and gives the stresses. Our own scripts combine them and fit the constants.", "caveats": ["The real crystal has each H in one of two places at random. This is an ordered model of it."]}, "structure": {"cell": {"a": 8.904, "b": 8.474, "c": 4.634}, "sites": [["Al", "8d", 0.1299, 0.0807, 0.096], ["H", "8d", 0.2202, 0.1348, 0.5574], ["Si", "4c", 0.4388, 0.25, 0.8981], ["O", "4c", 0.0297, 0.25, 0.295], ["O", "4c", 0.2537, 0.25, 0.9299], ["O", "8d", 0.0075, 0.5948, 0.2127], ["O", "8d", 0.2487, 0.5628, 0.9087]], "relaxed_in": "HSEsol", "starting_structure": "a calculated one from the Open Quantum Materials Database"}, "values": {"bulk_modulus_in_GPa": null, "shear_modulus_in_GPa": null, "Young's_modulus_in_GPa": null}, "notes_on_the_results": {"notes": ["There are no elastic constants in HSEsol. The strained cells are first relaxed in r²SCAN, from HSEsol's structure. There a strain of about 1% moves atoms by up to 0.60 Å, too far for the stresses to be taken as linear in it. So in that functional, and at that lattice, the crystal is very soft along that motion, or unstable. Atoms of the site H move furthest, one of them roughly along [110], under the strain ε₃ = +1%, ε₆ = −1.5% (x along a and y in the plane of a and b)."]}, "run_times": {"this_calculation": ["r²SCAN relaxation in a fixed cell for the elastic constants, 7 runs (44 atoms, 60 k-points): from 15 s (5 steps) to 2.3 min (13 steps) on 16 vCPUs, summing to 4.5 min."]}}